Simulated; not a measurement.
{"material": "amorphous Ge₅₀Si₂₀S₃₀", "nominal_atomic_percent": {"Ge": 50.0, "S": 30.0, "Si": 20.0}, "how_its_cells_were_made": "A learned potential (a NEP) cooled 6 melts of about 100 atoms (starting temperature 1200 K) at 0.7 K/ps, under 0.3 GPa, and another, PET-MAD, annealed them. VASP, in r²SCAN+rVV10 without spin, then relaxed each glass's atoms and volume at 0 K. The melts were cooled under a load, which was chosen to bring six trial glasses near their measured densities. So fast a quench leaves more disorder than a real glass has, and the composition may really crystallise or unmix.", "cells": 6, "density": {"method": "The volume that VASP's r²SCAN+rVV10 gave after the learned potential's quench.", "known_error": "It was about 4% under the measured density in 32 chalcogenide glasses and films.", "g_per_cm3": 3.75}, "thermal_conductivity": {"method": "Calculated by the harmonic theory of Allen and Feldman, in r²SCAN+rVV10 without spin, by our plane-wave PAW DFT code. That relaxed each cell's atoms again at its volume, to 0.003 eV/Å, and found its force constants by perturbation theory, at 300 eV and Γ. They were interpolated to 4×4×4 wavevectors, with the long-ranged forces of the Born charges. Those forces are left out in cells 1, 3, 5 and 6, and the levels there are smeared by 0.05 eV. A mode's diffusivity sums its couplings to the others by the heat flux, and we gave that sum's delta function a Gaussian's standard deviation of 0.66 to 0.67 meV, which is four spacings of the lower half of the modes. The modes have Bose–Einstein statistics, and the structure is frozen at every temperature. Anharmonicity, the long free paths of sound waves, any electrons' heat and a film's interfaces are left out.", "known_error": "It usually reads low, and it failed its check on changes. For about 35 chalcogenide glasses and films at room temperature, it gave a median of about 0.75 of the measured value, and 0.6 to 1.15 for eight in ten. Most bulk selenides read about 0.7, as did Ge₂Sb₂Te₅, the best-measured film, while one laboratory's films and two Te-rich glasses mostly read high. It followed the changes among bulk Ge–Ga–Se glasses, but among like tellurides it did worse than assuming none. Other temperatures are unchecked, and many such glasses soften or crystallise below 600 K.", "numerical_tests": "In tests on about ten chalcogenide cells, another k-point moved the value at 300 K by up to 4%, and the recommended 500 eV by about 1% at most. Leaving out the Born charges' forces lowered it by 2 to 6%. VASP's force constants, with our own sum, gave 7% more in one cell. Twice the atoms moved GeSe₂'s by −1 ± 3%.", "cautions": ["Some of these results are doubtful; see the notes after them."], "at_300_k_w_per_m_k": 0.31, "its_standard_error_over_the_cells": 0.003, "by_cell_at_300_k_w_per_m_k": {"1": 0.301, "2": 0.319, "3": 0.316, "4": 0.31, "5": 0.311, "6": 0.305}, "thermal_diffusivity_at_300_k_mm2_per_s": 0.193, "by_temperature_w_per_m_k": {"100 K": 0.251, "150 K": 0.284, "200 K": 0.298, "250 K": 0.306, "300 K": 0.31, "400 K": 0.315, "500 K": 0.317, "600 K": 0.318}, "notes_on_the_results": {"cautions": ["In cell 5, halving or doubling the Gaussian changes the value at 100 K by 10%.", "Cell 6: Its response to a field was very uneven, or off by over 10% by the program's estimate, so it was run again without the field."]}}, "minimum_thermal_conductivity": {"method": "Cahill and Pohl's formula, for comparison, with the speeds of sound from Voigt's averages of VASP's r²SCAN+rVV10 elastic constants. For those a learned potential proposed how the ions follow a strain.", "known_error": "It reads high. For about 35 chalcogenides, the value at 300 K was a median 1.3 times the measured one, and 1.1 to 2.1 for eight in ten. Such cells' Young's moduli average about 14% under the measured ones, so the speeds are probably a little low.", "longitudinal_and_transverse_speeds_km_per_s": [4.5, 2.62], "at_300_k_w_per_m_k": 0.63, "at_high_temperature_w_per_m_k": 0.67}, "thermodynamics": {"method": "Our harmonic sums over the same r²SCAN+rVV10 modes of our DFT code, at constant volume.", "known_error": "They weren't checked against measurements. They leave out anharmonicity, expansion, the glass transition and the configurational entropy.", "heat_capacity_j_per_g_k": {"100 K": 0.249, "150 K": 0.33, "200 K": 0.379, "250 K": 0.409, "300 K": 0.429, "400 K": 0.451, "500 K": 0.462, "600 K": 0.468}, "vibrational_entropy_at_300_k_j_per_k_and_mole_of_atoms": 29.7, "zero_point_energy_mev_per_atom": 42.1}, "vibrations": {"method": "Our sums over the same harmonic r²SCAN+rVV10 modes and Allen–Feldman diffusivities of our DFT code, with the cells pooled. A participation ratio is 1 where all atoms share a mode's energy equally.", "known_error": "They weren't checked against measurements. In four cells of various glasses, VASP's wavenumbers agreed within about 5 cm⁻¹ (root mean square). So small a cell describes the lowest band poorly, and overstates a localised mode's participation ratio.", "columns": ["per cent of the modes", "their mean diffusivity in mm²/s", "per cent of the conductivity at 300 K", "their mean participation ratio at Γ", "per cent of the infrared intensity at Γ, by the Born charges of cells 2 and 4"], "by_wavenumber_per_cm": {"0 to 50": [3.3, 0.867, 16.6, 0.33, 0.3], "50 to 100": [18.4, 0.35, 37.3, 0.45, 3.5], "100 to 150": [15.7, 0.246, 22.0, 0.43, 6.3], "150 to 200": [12.3, 0.183, 12.4, 0.41, 6.5], "200 to 250": [12.7, 0.108, 7.3, 0.32, 6.4], "250 to 300": [10.7, 0.048, 2.6, 0.18, 8.5], "300 to 350": [6.6, 0.022, 0.7, 0.09, 12.7], "350 to 400": [6.5, 0.016, 0.5, 0.06, 8.9], "400 to 450": [3.9, 0.009, 0.1, 0.05, 8.9], "450 to 500": [5.1, 0.015, 0.3, 0.06, 21.4], "500 to 550": [3.7, 0.014, 0.2, 0.06, 11.7], "550 to 600": [1.2, 0.005, 0.0, 0.04, 4.9]}}, "run_times": ["r²SCAN+rVV10 relaxation, perturbation theory and Allen–Feldman sums in our DFT code, 4 runs (100 atoms): 330 to 553 s each on 16 vCPUs (AMD EPYC).", "r²SCAN+rVV10 relaxation, perturbation theory with a field and Allen–Feldman sums in our DFT code, 3 runs (100 atoms): 364 to 809 s each on 16 vCPUs (AMD EPYC)."]}